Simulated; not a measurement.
{"formula": "V2MoO8", "space_group": "Cmm2", "property": "Seebeck coefficient against doping and temperature", "of": {"carriers": "holes"}, "method": {"name": "Boltzmann equation at a constant relaxation time, on HSE06's bands with spin–orbit coupling, as our own script fitted them to its levels and r²SCAN's", "program": "The DFT code and BoltzTraP2 26.3.1", "known_error": "In our only tests with gaps over 1 eV in r²SCAN, on three oxides and TiCoSb, whose gaps reach 2.2 eV, it fell short of all 14 measured coefficients, typically by a third. Our checks add no k-points between the lines that a note describes, so a value can occasionally be off by several times what they show, above all where many bands cross near an edge, as in a supercell."}, "notes": ["Each mass is that of one parabolic band with as many holes and the same conductivity or Seebeck coefficient.", "While one sign of carrier conducts, the coefficient depends on how the relaxation time changes with energy, and not on its length. The second set of values has scattering in proportion to the density of states, which in doped crystals missed measurements by more, nearly always falling short, and sometimes had the wrong sign.", "Doping only moves the Fermi level in the static crystal's bands, which is crude at 10²¹ per cm³. Phonon drag and polarons are left out, and whether the crystal can be so doped or so heated isn't calculated.", "The remaining notes are on the crystal's structure and ground state.", "A real form can lie above another if it is made at high pressure or temperature. DFT can also misrank two forms, as r²SCAN puts rutile above anatase, and hcp Co above bcc.", "The gap in r²SCAN+rVV10 is typically 20 to 30% too narrow, by our tests."], "caution": "Some of these results are doubtful; see the notes after them.", "structure": {"cell": {"a": 3.641, "b": 19.144, "c": 4.062}, "sites": [["V", "4e", 0, 0.1878, 0], ["Mo", "2a", 0, 0, 0.0238], ["O", "2a", 0, 0, 0.6062], ["O", "2b", 0, 0.5, 0.1215], ["O", "4e", 0, 0.0978, 0.0993], ["O", "4e", 0, 0.1869, 0.6101], ["O", "4e", 0, 0.291, 0.0839]], "relaxed_in": "r²SCAN+rVV10", "starting_structure": "a calculated one from the Materials Project"}, "values": {"net_doping_per_cm3": [1e+18, 1e+19, 1e+20, 1e+21], "seebeck_coefficient_microvolt_per_K": {"300 K": [663, 465, 268, 85], "600 K": [730, 531, 333, 140], "900 K": [771, 573, 375, 181]}, "seebeck_coefficient_with_scattering_by_density_of_states_microvolt_per_K": {"300 K": [640, 443, 250, 76], "600 K": [709, 510, 312, 117], "900 K": [741, 543, 344, 146]}, "seebeck_coefficient_by_axis_microvolt_per_K": {"a": {"300 K": [666, 468, 271, 84], "600 K": [726, 528, 329, 133], "900 K": [765, 566, 368, 174]}, "b": {"300 K": [629, 431, 236, 65], "600 K": [707, 509, 312, 133], "900 K": [792, 594, 398, 228]}, "c": {"300 K": [663, 465, 268, 86], "600 K": [732, 533, 335, 144], "900 K": [773, 574, 376, 183]}}, "conductivity_over_relaxation_time_1e18_per_ohm_m_s": {"300 K": [0.014, 0.14, 1.4, 13], "600 K": [0.013, 0.13, 1.3, 13], "900 K": [0.012, 0.12, 1.2, 12]}, "conductivity_over_relaxation_time_by_axis_1e18_per_ohm_m_s": {"a": {"300 K": [0.012, 0.12, 1.2, 12], "600 K": [0.011, 0.11, 1.1, 11], "900 K": [0.01, 0.1, 1.0, 9.4]}, "b": {"300 K": [0.0011, 0.01, 0.099, 0.7], "600 K": [0.00078, 0.0078, 0.076, 0.63], "900 K": [0.0007, 0.007, 0.069, 0.65]}, "c": {"300 K": [0.029, 0.29, 2.9, 28], "600 K": [0.028, 0.28, 2.7, 26], "900 K": [0.026, 0.26, 2.6, 24]}}, "fermi_level_below_the_valence_band_top_eV": {"300 K": [-0.14, -0.08, -0.01, 0.09], "600 K": [-0.32, -0.21, -0.08, 0.07], "900 K": [-0.53, -0.35, -0.17, 0.04]}, "conductivity_mass_in_electron_masses": {"300 K": [2.0, 2.0, 2.0, 2.1], "600 K": [2.1, 2.1, 2.1, 2.3], "900 K": [2.3, 2.3, 2.3, 2.4]}, "seebeck_mass_in_electron_masses": {"300 K": [3.7, 3.7, 3.7, 3.0], "600 K": [3.1, 3.1, 3.1, 2.8], "900 K": [2.9, 2.9, 2.8, 2.7]}, "highest_power_factor_over_relaxation_time_1e10_W_per_m_K2_s": {"300 K": 13, "600 K": 25, "900 K": 38}, "doping_at_that_power_factor_per_cm3": {"300 K": 4e+20, "600 K": 7e+20, "900 K": 1e+21}, "seebeck_coefficient_at_that_power_factor_microvolt_per_K": {"300 K": 164, "600 K": 168, "900 K": 181}, "gap_of_these_bands_eV": 2.12}, "ground_state": {"method": "r²SCAN+rVV10", "program": "dft", "energy_above_hull_meV_per_atom": 44, "magnetic_order": "none"}, "notes_on_the_results": {"notes": ["The bands are r²SCAN's, corrected by a fit to HSE06's own levels at 46 k-points. Near the edges the fit misses a point that is left out of it by about 7 meV, on average.", "The bands have a gap of 2.12 eV, against a gap of 1.17 eV in r²SCAN with spin–orbit coupling.", "Within 0.3 eV of their top, the valence bands have maxima at the zone-boundary point k = (0.5, 0.5, 0.5) (one valley) and at the zone-boundary point k = (0.5, 0.5, 0.5) (one valley, 0.02 eV lower). Here k is in the reciprocal axes of the conventional cell. Valleys with a barrier of under 15 meV between them count as one. Where two bands cross, the interpolation can make the crossing look like a valley.", "The sums count the calculated bands' states within 1.2 eV of the band edges, with BoltzTraP2's limit on the Fermi function's argument (fd._FD_XMAX) set to 60. For the second set, our script finds the mean squared velocity at each energy in bins of 0.005 meV, on up to eight randomly shifted k-meshes.", "BoltzTraP2 interpolated the bands from 372 k-points that symmetry leaves distinct, and misses further points near the edges by about 1 meV. The crystal's lattice planes lie up to 9.6 Å apart, so each k-point near a band edge was put on a line of 16 across the zone, at right angles to those planes. As a check, the sums were repeated with lines of half as many, and with a Fourier series that is smoother from one line to the next, each time with other random shifts. That changes the given tables of Seebeck coefficients and conductivities by 4% or less, with a coefficient's size taken as at least 86 μV/K and at most 500.", "The values without an axis are for grains of all orientations side by side. It can conduct under 5% as well along b as it does at best, so the coefficient there is of little use.", "The highest power factor is sought among the dopings of 10¹⁷ to 10²¹ per cm³ that give the coefficient the carriers' own sign, and leave the Fermi level within 0.5 eV of the gap. At 900 K it is still rising at one of those limits.", "The remaining notes are on the crystal's structure and ground state.", "Another structure of this formula, one from the Materials Project in space group Cm, lies 17 meV per atom below the crystal."]}, "run_times": {"this_property": ["r²SCAN single point (11 atoms, 80 k-points): 5 s on 4 vCPUs (Intel Xeon 6975P-C).", "r²SCAN single point (11 atoms, 320 k-points): 5 s on 16 vCPUs (AMD EPYC).", "r²SCAN single point with band energies, 3 runs (11 atoms, 80 k-points): from 8 s (bands at 13 k-points) to 12 s (bands at 96 k-points) on 4 vCPUs, summing to 31 s.", "r²SCAN+SOC single point with band energies, 6 runs (11 atoms, 80 k-points): from 10 s (bands at 9 k-points) to 46 s (bands at 122 k-points) on 16 vCPUs, summing to 2.4 min.", "Gaussian-process model of a hybrid's correction to the bands, 3 runs: 2 to 3 s each on 4 vCPUs (AMD EPYC), summing to 7 s.", "HSE06+SOC single point with band energies, 2 runs (11 atoms, 36 k-points, light settings): 82 s (bands at 15 k-points) and 1.9 min (bands at 19 k-points) on 16 vCPUs (AMD EPYC).", "BoltzTraP2, band interpolation and Boltzmann transport, 3 runs (11 atoms, 16 bands): from 25 s (198 irreducible k-points) to 31 s (372 irreducible k-points) on 4 vCPUs (AMD EPYC), summing to 83 s.", "BoltzTraP2, band interpolation and search for valleys (11 atoms, 16 bands, 135 irreducible k-points): 4 s on 4 vCPUs (AMD EPYC).", "Together these used 1.7 vCPU-hours."]}}